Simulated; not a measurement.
{"subject": "A step of wet etching: the Si–N bond of Si(NH₂)₂(OH)–N(SiH₃)₂, attacked in water by HO₂⁻, keeping its O–O bond, with 3 further water molecules", "context": "The cluster is a free molecule that stands for one site of silicon nitride, with no lattice to hold it. The etchant is met in the SC-1 clean. Clusters and etchants are crossed systematically, so this needn't be a workable etch, and one step's rate isn't a film's etch rate.", "cluster_smiles": "N[Si:1](N)(O)[N:2]([SiH3])[SiH3]", "etchant_smiles": "[O-:3]O", "numbered_atoms": "1 is the centre, 2 leaves it, and 3 or an atom like it attacks. Protons on N, O, S and halogens are free to move, so the names are of the starting forms.", "total_charge": -1, "method": {"search": "A learned potential (OrbMol-v2), with a correction for the solvent that we fitted to DFT, searched at random for the complexes, intermediates and saddles, with protons passing directly or by way of the other molecules. It kept only paths on which the named etchant breaks the named bond, though a water may bind the centre too, and which leave the cluster's other bonds whole. So an attack by another of the molecules, on another bond or on a capping group may be faster. Most of that search ran on a quicker network that we taught to copy the potential, which then refined the lowest. All structures are closed shells, so no path by way of radicals, or of the solid's own electrons and holes, was searched.", "structures_and_vibrations": "B3LYP-D4 in PySCF, in a C-PCM continuum of water with SMD's radii (but at least 2 Å for metals), then converged the lowest candidates, followed each saddle downhill to both its ends by relaxations in short steps, and gave the vibrations, by differences of its forces. Its basis is def2-SVP on H to F, and def2-TZVP on heavier atoms without the main groups' f functions, with diffuse functions on N, chalcogens and halogens. Every structure, vibration and energy here is from DFT or beyond. ", "energies": "Final energies are single points by PySCF, in the def2-TZVPD basis with density fitting, in SMD's continuum of water at 25 °C, with SMD18's radii for Br and I and at least 2 Å for each metal. Elements past Kr have def2's scalar-relativistic core potentials, and there is no other relativity, no spin–orbit coupling and no counterpoise correction. The second continuum is C-PCM, with 1.2 times the van der Waals radii (1.32 Å for H, and at least 2.4 Å for metals) and no surface tensions. The values in a vacuum are on the same structures. There most ions with two or more negative charges don't bind their last electrons, which only the basis holds in. CCSD(T) is a composite estimate of its basis limit in a vacuum, with ωB97M-V's solvation energy added: Hartree–Fock in quadruple zeta, MP2's correlation extrapolated from triple and quadruple zeta (both by PySCF), and Psi4's DLPNO-CCSD(T) less its local MP2 in triple zeta, with its normal cut-offs, but for a tight one on pairs and looser ones on triples. The bases are jun-cc-pV(n+d)Z for H, B to F and Al to Cl, cc-pwCVnZ for the d block, and aug-cc-pwCVnZ less its highest diffuse shell for the heavier p block, with core potentials from Cu on. The d block's outer cores and the heavier p block's d shells are correlated, and other cores are frozen. On 14 small reactions of ours, the local approximation was 0.014 eV (0.6% of their mean size) from canonical CCSD(T) on average, and at most 0.04 eV (3%), and bound every complex a little too weakly.", "charges_and_bond_orders": "Charges, Wiberg's bond orders (both in intrinsic atomic orbitals) and frontier levels are ωB97M-V's in SMD. Atoms are numbered by their lines in that point's own structure, and angles are in degrees.", "free_energies": "A free energy adds to each method's energy the zero-point and thermal terms of a rigid rotor and harmonic oscillator, with Grimme's free-rotor entropy for soft modes, at 1 mol/L. Each state is the lowest arrangement that was found for it, with no symmetry number or entropy of conformers, so values are for one bond. Changes of conformer and of hydrogen bonds, the moves of protons away from an intermediate's centre or within the reactants' and products' complexes, and a metal's uptake of water are all taken to be fast.", "barriers_and_rates": "The barrier is the largest rise in free energy along the path, from the separate reactants, their complex, or any intermediate that is reached before that rise's top. B3LYP-D4, with estimated thermal terms, judges which minima off the path are so reached. But where such a minimum seemed deep enough to raise the barrier, and its way in lay within about 30 kJ/mol of that top, ωB97M-V at 25 °C settles it for all methods. Every method's barrier is along the path that is lowest by ωB97M-V, which needn't be its own lowest. Rates are Eyring's, with no tunnelling or recrossing. The continuum is that of pure water at 25 °C at every temperature, which is a rough stand-in for a hot or concentrated bath, and its own entropy is counted in the energy. Bringing molecules together costs a gas's entropy here, so a barrier from the separate reactants probably grows too fast with temperature, by roughly 15 kJ/mol in 100 K, and these rates give no reliable activation energy."}, "known_errors": "These calculations missed their check against measurements, in every method. On 31 measured rates of molecules in water, ωB97M-V's barriers are 13 kJ/mol (17%) off on average, which is over a hundredfold in rate. It orders 49 of 53 clearly different pairs of molecules' rates rightly, but its differences are about as far off as the measured ones are large. Against 19 etch rates of Si, Ge and their compounds, each taken as one site's barrier, it's 27 kJ/mol (30%) off, and orders only 16 of 21 clear pairs rightly, so it doesn't predict selectivities. Its 22 activation energies are 30 kJ/mol (51%) too low on average. No molecule tested an oxidation, fluoride's attack on Si, or any bond of Si or Ge but Si–O, and nothing tested HfO₂, ZrO₂, a low-k film or any III–V compound but AlN. For Si–N bonds, ωB97M-V's barriers are 38 kJ/mol (40%) too low on average against six etch rates of silicon nitride, and they wrongly make it faster than silica in dilute HF. In our own tests, three new searches in place of the one, with an earlier and less thorough way of following them up, moved 102 barriers by 4 kJ/mol (6%) on average, 13 of them by over 10, and by at most 26. Converging and vibrating the structures again in a triple-zeta basis on every atom moved 21 smaller cases' barriers by 1.2 kJ/mol (1.4%) on average, and by at most 4. The forces leave out the grid's response. Adding it, on a finer grid, moved 34 structures' free energies by 0.3 kJ/mol on average (0.4% of a typical barrier), and by at most 3.", "separate_reactants": {"about": "The zero of every level is the cluster alone at 1 mol/L, and the etchant together with its waters at 1 mol/L, each in the continuum. The etchant's waters are arranged as in a further search, for forms with fewer hydrogen bonds, whose softer vibrations lower the free energy. ", "cluster": {"centre": "Si2", "centre's_charge": 1.79, "centre's_neighbours": [{"atoms": "Si2–N5", "group": "N(Si)(Si), which leaves", "length_ang": 1.739, "bond_order": 0.7, "charge": -1.34, "hydrogen_bonds_accepted": 0}, {"atoms": "Si2–N1", "group": "NH₂", "length_ang": 1.707, "bond_order": 0.82, "charge": -1.05, "hydrogen_bonds_accepted": 0, "angle_from_the_leaving_atom": 119}, {"atoms": "Si2–N3", "group": "NH₂", "length_ang": 1.704, "bond_order": 0.83, "charge": -1.05, "hydrogen_bonds_accepted": 0, "angle_from_the_leaving_atom": 107}, {"atoms": "Si2–O4", "group": "OH", "length_ang": 1.661, "bond_order": 0.71, "charge": -0.91, "hydrogen_bonds_accepted": 0, "angle_from_the_leaving_atom": 101}], "highest_filled_eV": -9.498, "lowest_empty_eV": 0.801}, "etchant_with_its_waters": {"molecules": "HO₂⁻ + 3 H₂O", "highest_filled_eV": -8.871, "imaginary_modes_counted_as_real_per_cm": ["54i"]}}, "mechanism": "associative: the centre takes a new group, and the bond breaks afterwards", "lowest_path_found": [{"point": "the reactants' complex", "molecules": "Si₃H₁₀N₃O⁻ + H₂O₂ + 3 H₂O", "free_energy_at_25_C_kJ_per_mol": {"ωB97M-V": 14.6, "PBE0-D3(BJ)": 3.7, "r²SCAN-D4": 0.9, "LC-ωPBE-D3(BJ)": 15.9, "ωB97M-V in C-PCM": 13.4}, "energy_without_thermal_terms_by_ωB97M-V_kJ_per_mol": -70.9, "centre": "Si2", "centre's_charge": 1.75, "centre's_neighbours": [{"atoms": "Si2–N5", "group": "N(Si)(Si), which leaves", "length_ang": 1.753, "bond_order": 0.69, "charge": -1.34, "hydrogen_bonds_accepted": 0}, {"atoms": "Si2–N1", "group": "NH₂", "length_ang": 1.756, "bond_order": 0.71, "charge": -1.01, "hydrogen_bonds_accepted": 1, "angle_from_the_leaving_atom": 108}, {"atoms": "Si2–N3", "group": "NH₂", "length_ang": 1.74, "bond_order": 0.74, "charge": -1.02, "hydrogen_bonds_accepted": 1, "angle_from_the_leaving_atom": 114}, {"atoms": "Si2–O4", "group": "O", "length_ang": 1.597, "bond_order": 0.93, "charge": -1.05, "hydrogen_bonds_accepted": 2, "angle_from_the_leaving_atom": 107}]}, {"point": "saddle 1", "what": "Between the two ends of its descents, Si2–O9 forms.", "unstable_mode_per_cm": "106i", "that_mode_mostly_changes": ["Si2–O9"], "free_energy_at_25_C_kJ_per_mol": {"ωB97M-V": 62.9, "PBE0-D3(BJ)": 62.8, "r²SCAN-D4": 53.0, "LC-ωPBE-D3(BJ)": 65.3, "ωB97M-V in C-PCM": 77.3}, "energy_without_thermal_terms_by_ωB97M-V_kJ_per_mol": -22.0, "centre": "Si2", "centre's_charge": 1.73, "centre's_neighbours": [{"atoms": "Si2–N5", "group": "N(Si)(Si), which leaves", "length_ang": 1.74, "bond_order": 0.69, "charge": -1.33, "hydrogen_bonds_accepted": 0}, {"atoms": "Si2–N1", "group": "NH₃", "length_ang": 1.914, "bond_order": 0.47, "charge": -0.77, "hydrogen_bonds_accepted": 0, "angle_from_the_leaving_atom": 99}, {"atoms": "Si2–N3", "group": "NH₂", "length_ang": 1.707, "bond_order": 0.82, "charge": -1.03, "hydrogen_bonds_accepted": 0, "angle_from_the_leaving_atom": 111}, {"atoms": "Si2–O4", "group": "O", "length_ang": 1.583, "bond_order": 1.0, "charge": -1.07, "hydrogen_bonds_accepted": 2, "angle_from_the_leaving_atom": 115}, {"atoms": "Si2–O9", "group": "O(O)", "length_ang": 2.638, "bond_order": 0.13, "charge": -0.58, "hydrogen_bonds_accepted": 2, "angle_from_the_leaving_atom": 87}]}, {"point": "intermediate 1", "what": "an adduct", "molecules": "Si₃H₁₂N₃O₃⁻ + 3 H₂O", "free_energy_at_25_C_kJ_per_mol": {"ωB97M-V": 19.5, "PBE0-D3(BJ)": 16.5, "r²SCAN-D4": 9.1, "LC-ωPBE-D3(BJ)": 19.9, "ωB97M-V in C-PCM": 24.4}, "energy_without_thermal_terms_by_ωB97M-V_kJ_per_mol": -68.0, "centre": "Si2", "centre's_charge": 1.72, "centre's_neighbours": [{"atoms": "Si2–N5", "group": "N(Si)(Si), which leaves", "length_ang": 1.766, "bond_order": 0.67, "charge": -1.33, "hydrogen_bonds_accepted": 0}, {"atoms": "Si2–N1", "group": "NH₃", "length_ang": 2.097, "bond_order": 0.35, "charge": -0.76, "hydrogen_bonds_accepted": 0, "angle_from_the_leaving_atom": 91}, {"atoms": "Si2–N3", "group": "NH₂", "length_ang": 1.75, "bond_order": 0.75, "charge": -1.0, "hydrogen_bonds_accepted": 1, "angle_from_the_leaving_atom": 119}, {"atoms": "Si2–O4", "group": "O", "length_ang": 1.623, "bond_order": 0.85, "charge": -1.04, "hydrogen_bonds_accepted": 3, "angle_from_the_leaving_atom": 119}, {"atoms": "Si2–O9", "group": "O(O)", "length_ang": 1.827, "bond_order": 0.49, "charge": -0.57, "hydrogen_bonds_accepted": 0, "angle_from_the_leaving_atom": 89}], "imaginary_modes_counted_as_real_per_cm": ["28i"]}, {"point": "saddle 2", "what": "Between the two ends of its descents, H27 moves from O9 to N5.", "unstable_mode_per_cm": "680i", "that_mode_mostly_changes": ["O9–H27", "N5–H27"], "free_energy_at_25_C_kJ_per_mol": {"ωB97M-V": 62.5, "PBE0-D3(BJ)": 56.4, "r²SCAN-D4": 43.8, "LC-ωPBE-D3(BJ)": 60.7, "ωB97M-V in C-PCM": 70.4}, "energy_without_thermal_terms_by_ωB97M-V_kJ_per_mol": -13.6, "note": "By ωB97M-V, with the thermal terms, it lies under a neighbouring minimum, and so is no barrier from that side.", "centre": "Si2", "centre's_charge": 1.72, "centre's_neighbours": [{"atoms": "Si2–N5", "group": "NH(Si)(Si), which leaves", "length_ang": 1.995, "bond_order": 0.41, "charge": -1.2, "hydrogen_bonds_accepted": 0}, {"atoms": "Si2–N1", "group": "NH₂", "length_ang": 1.729, "bond_order": 0.8, "charge": -1.03, "hydrogen_bonds_accepted": 0, "angle_from_the_leaving_atom": 92}, {"atoms": "Si2–N3", "group": "NH₃", "length_ang": 2.004, "bond_order": 0.4, "charge": -0.76, "hydrogen_bonds_accepted": 0, "angle_from_the_leaving_atom": 169}, {"atoms": "Si2–O4", "group": "O", "length_ang": 1.604, "bond_order": 0.88, "charge": -1.09, "hydrogen_bonds_accepted": 2, "angle_from_the_leaving_atom": 94}, {"atoms": "Si2–O8", "group": "O(O)", "length_ang": 1.73, "bond_order": 0.63, "charge": -0.61, "hydrogen_bonds_accepted": 0, "angle_from_the_leaving_atom": 88}], "other_changing_bonds": [{"atoms": "N5–H27", "length_ang": 1.199, "bond_order": 0.51}, {"atoms": "O9–H27", "length_ang": 1.318, "bond_order": 0.33}]}, {"point": "intermediate 2", "what": "an adduct", "molecules": "Si₃H₁₂N₃O₃⁻ + 3 H₂O", "free_energy_at_25_C_kJ_per_mol": {"ωB97M-V": 68.0, "PBE0-D3(BJ)": 65.4, "r²SCAN-D4": 54.1, "LC-ωPBE-D3(BJ)": 68.2, "ωB97M-V in C-PCM": 78.5}, "energy_without_thermal_terms_by_ωB97M-V_kJ_per_mol": -15.1, "centre": "Si2", "centre's_charge": 1.73, "centre's_neighbours": [{"atoms": "Si2–N5", "group": "NH(Si)(Si), which leaves", "length_ang": 2.064, "bond_order": 0.35, "charge": -1.15, "hydrogen_bonds_accepted": 0}, {"atoms": "Si2–N1", "group": "NH₂", "length_ang": 1.728, "bond_order": 0.8, "charge": -1.03, "hydrogen_bonds_accepted": 0, "angle_from_the_leaving_atom": 90}, {"atoms": "Si2–N3", "group": "NH₃", "length_ang": 1.985, "bond_order": 0.42, "charge": -0.76, "hydrogen_bonds_accepted": 0, "angle_from_the_leaving_atom": 171}, {"atoms": "Si2–O4", "group": "O", "length_ang": 1.601, "bond_order": 0.89, "charge": -1.08, "hydrogen_bonds_accepted": 2, "angle_from_the_leaving_atom": 92}, {"atoms": "Si2–O8", "group": "O(O)", "length_ang": 1.712, "bond_order": 0.66, "charge": -0.62, "hydrogen_bonds_accepted": 0, "angle_from_the_leaving_atom": 88}]}, {"point": "saddle 3", "what": "Between the two ends of its descents, Si2–N5 breaks.", "unstable_mode_per_cm": "152i", "that_mode_mostly_changes": ["Si2–N5"], "free_energy_at_25_C_kJ_per_mol": {"ωB97M-V": 69.4, "PBE0-D3(BJ)": 69.2, "r²SCAN-D4": 57.3, "LC-ωPBE-D3(BJ)": 73.3, "ωB97M-V in C-PCM": 78.8}, "energy_without_thermal_terms_by_ωB97M-V_kJ_per_mol": -8.6, "centre": "Si2", "centre's_charge": 1.75, "centre's_neighbours": [{"atoms": "Si2–N5", "group": "NH(Si)(Si), which leaves", "length_ang": 2.36, "bond_order": 0.21, "charge": -1.17, "hydrogen_bonds_accepted": 0}, {"atoms": "Si2–N1", "group": "NH₂", "length_ang": 1.719, "bond_order": 0.81, "charge": -1.03, "hydrogen_bonds_accepted": 0, "angle_from_the_leaving_atom": 86}, {"atoms": "Si2–N3", "group": "NH₃", "length_ang": 1.936, "bond_order": 0.46, "charge": -0.76, "hydrogen_bonds_accepted": 0, "angle_from_the_leaving_atom": 171}, {"atoms": "Si2–O4", "group": "O", "length_ang": 1.586, "bond_order": 0.95, "charge": -1.07, "hydrogen_bonds_accepted": 2, "angle_from_the_leaving_atom": 88}, {"atoms": "Si2–O8", "group": "O(O)", "length_ang": 1.692, "bond_order": 0.68, "charge": -0.62, "hydrogen_bonds_accepted": 0, "angle_from_the_leaving_atom": 84}]}, {"point": "the products' complex", "molecules": "SiH₇N₂O₄⁻ + Si₂H₇N + 2 H₂O", "free_energy_at_25_C_kJ_per_mol": {"ωB97M-V": -12.6, "PBE0-D3(BJ)": -8.5, "r²SCAN-D4": -25.9, "LC-ωPBE-D3(BJ)": -5.9, "ωB97M-V in C-PCM": -9.4}, "energy_without_thermal_terms_by_ωB97M-V_kJ_per_mol": -98.9, "centre": "Si2", "centre's_charge": 1.79, "centre's_neighbours": [{"atoms": "Si2–N5", "group": "NH(Si)(Si), which leaves", "length_ang": 3.985, "bond_order": 0, "charge": -1.2, "hydrogen_bonds_accepted": 1}, {"atoms": "Si2–N1", "group": "NH₃", "length_ang": 2.01, "bond_order": 0.39, "charge": -0.77, "hydrogen_bonds_accepted": 0}, {"atoms": "Si2–N3", "group": "NH₂", "length_ang": 1.727, "bond_order": 0.79, "charge": -1.05, "hydrogen_bonds_accepted": 0}, {"atoms": "Si2–O4", "group": "OH", "length_ang": 1.682, "bond_order": 0.69, "charge": -0.95, "hydrogen_bonds_accepted": 0}, {"atoms": "Si2–O8", "group": "O(O)", "length_ang": 1.763, "bond_order": 0.56, "charge": -0.6, "hydrogen_bonds_accepted": 1}, {"atoms": "Si2–O12", "group": "OH", "length_ang": 1.686, "bond_order": 0.68, "charge": -0.95, "hydrogen_bonds_accepted": 0}]}], "barrier": {"at_25_C_kJ_per_mol": {"ωB97M-V": 69.4, "PBE0-D3(BJ)": 69.2, "r²SCAN-D4": 57.3, "LC-ωPBE-D3(BJ)": 73.3, "ωB97M-V in C-PCM": 78.8}, "range_over_the_methods_kJ_per_mol": 21.5, "that_range_as_percent_of_ωB97M-V's_barrier": 31, "by_ωB97M-V_it_runs": "from the separate reactants to saddle 3", "its_parts_by_ωB97M-V_kJ_per_mol": {"energy_in_a_vacuum": 18.9, "the_continuum": -27.5, "zero_point_energy": 18.0, "thermal_enthalpy": -5.5, "minus_T_times_entropy": 65.4}, "the_same_rise_by_the_structures'_B3LYP-D4_kJ_per_mol": 71.9}, "rates": [{"celsius": 25, "barrier_by_ωB97M-V_kJ_per_mol": 69.4, "log10_of_the_rate_per_second_with_1_mol_per_L_of_etchant": {"ωB97M-V": 0.6, "PBE0-D3(BJ)": 0.7, "r²SCAN-D4": 2.8, "LC-ωPBE-D3(BJ)": -0.1, "ωB97M-V in C-PCM": -1.0}, "log10_of_the_dilute_rate_constant_from_the_separate_reactants_by_ωB97M-V_L_per_mol_s": 0.6}, {"celsius": 80, "barrier_by_ωB97M-V_kJ_per_mol": 81.4, "log10_of_the_rate_per_second_with_1_mol_per_L_of_etchant": {"ωB97M-V": 0.8, "PBE0-D3(BJ)": 0.8, "r²SCAN-D4": 2.6, "LC-ωPBE-D3(BJ)": 0.2, "ωB97M-V in C-PCM": -0.6}}], "another_path": {"mechanism": "associative: the centre takes a new group, and the bond breaks afterwards", "points": ["the reactants' complex", "saddle 1", "intermediate 1", {"point": "saddle 4", "what": "Between the two ends of its descents, Si2–N5 breaks and H27 moves from O9 to N5.", "unstable_mode_per_cm": "152i", "that_mode_mostly_changes": ["Si2–N5"], "free_energy_at_25_C_kJ_per_mol": {"ωB97M-V": 69.8, "PBE0-D3(BJ)": 69.2, "r²SCAN-D4": 56.9, "LC-ωPBE-D3(BJ)": 74.7, "ωB97M-V in C-PCM": 78.6}, "energy_without_thermal_terms_by_ωB97M-V_kJ_per_mol": -8.9, "centre": "Si2", "centre's_charge": 1.75, "centre's_neighbours": [{"atoms": "Si2–N5", "group": "NH(Si)(Si), which leaves", "length_ang": 2.353, "bond_order": 0.21, "charge": -1.18, "hydrogen_bonds_accepted": 0}, {"atoms": "Si2–N1", "group": "NH₂", "length_ang": 1.719, "bond_order": 0.81, "charge": -1.04, "hydrogen_bonds_accepted": 0, "angle_from_the_leaving_atom": 86}, {"atoms": "Si2–N3", "group": "NH₃", "length_ang": 1.938, "bond_order": 0.45, "charge": -0.76, "hydrogen_bonds_accepted": 0, "angle_from_the_leaving_atom": 171}, {"atoms": "Si2–O4", "group": "O", "length_ang": 1.586, "bond_order": 0.95, "charge": -1.07, "hydrogen_bonds_accepted": 2, "angle_from_the_leaving_atom": 88}, {"atoms": "Si2–O8", "group": "O(O)", "length_ang": 1.688, "bond_order": 0.68, "charge": -0.63, "hydrogen_bonds_accepted": 0, "angle_from_the_leaving_atom": 84}], "other_imaginary_modes_counted_as_real_per_cm": ["24i"]}, "the products' complex"], "barrier_at_25_C_kJ_per_mol": {"ωB97M-V": 69.8, "PBE0-D3(BJ)": 69.2, "r²SCAN-D4": 56.9, "LC-ωPBE-D3(BJ)": 74.7, "ωB97M-V in C-PCM": 78.6}}, "ways_into_side_wells": [{"from": "the reactants' complex", "to": "an adduct", "point": "saddle 5", "what": "Between the two ends of its descents, Si2–O12 forms and H17 moves from O8 to O4.", "unstable_mode_per_cm": "114i", "that_mode_mostly_changes": ["Si2–O12"], "free_energy_at_25_C_kJ_per_mol": {"ωB97M-V": 81.6, "PBE0-D3(BJ)": 76.1, "r²SCAN-D4": 66.3, "LC-ωPBE-D3(BJ)": 82.8, "ωB97M-V in C-PCM": 90.3}, "energy_without_thermal_terms_by_ωB97M-V_kJ_per_mol": 0.6, "centre": "Si2", "centre's_charge": 1.74, "centre's_neighbours": [{"atoms": "Si2–N5", "group": "N(Si)(Si), which leaves", "length_ang": 1.74, "bond_order": 0.69, "charge": -1.34, "hydrogen_bonds_accepted": 0}, {"atoms": "Si2–N1", "group": "NH₃", "length_ang": 1.918, "bond_order": 0.46, "charge": -0.77, "hydrogen_bonds_accepted": 0, "angle_from_the_leaving_atom": 99}, {"atoms": "Si2–N3", "group": "NH₂", "length_ang": 1.713, "bond_order": 0.8, "charge": -1.03, "hydrogen_bonds_accepted": 0, "angle_from_the_leaving_atom": 109}, {"atoms": "Si2–O4", "group": "O", "length_ang": 1.576, "bond_order": 1.04, "charge": -1.09, "hydrogen_bonds_accepted": 1, "angle_from_the_leaving_atom": 118}, {"atoms": "Si2–O12", "group": "OH", "length_ang": 2.692, "bond_order": 0.11, "charge": -0.9, "hydrogen_bonds_accepted": 2, "angle_from_the_leaving_atom": 84}], "other_changing_bonds": [{"atoms": "O4–H17", "length_ang": 1.471, "bond_order": 0.22}, {"atoms": "O8–H17", "length_ang": 1.043, "bond_order": 0.63}]}, {"from": "an adduct", "to": "an adduct", "point": "saddle 6", "what": "Between the two ends of its descents, Si2–O8 forms.", "unstable_mode_per_cm": "106i", "that_mode_mostly_changes": ["Si2–O8"], "free_energy_at_25_C_kJ_per_mol": {"ωB97M-V": 55.6, "PBE0-D3(BJ)": 61.2, "r²SCAN-D4": 48.8, "LC-ωPBE-D3(BJ)": 62.0, "ωB97M-V in C-PCM": 55.3}, "energy_without_thermal_terms_by_ωB97M-V_kJ_per_mol": -37.5, "centre": "Si2", "centre's_charge": 1.73, "centre's_neighbours": [{"atoms": "Si2–N5", "group": "N(Si)(Si), which leaves", "length_ang": 1.797, "bond_order": 0.61, "charge": -1.33, "hydrogen_bonds_accepted": 0}, {"atoms": "Si2–N1", "group": "NH₃", "length_ang": 2.006, "bond_order": 0.41, "charge": -0.75, "hydrogen_bonds_accepted": 0, "angle_from_the_leaving_atom": 92}, {"atoms": "Si2–N3", "group": "NH₂", "length_ang": 1.763, "bond_order": 0.73, "charge": -1.01, "hydrogen_bonds_accepted": 0, "angle_from_the_leaving_atom": 102}, {"atoms": "Si2–O4", "group": "OH", "length_ang": 1.747, "bond_order": 0.6, "charge": -0.88, "hydrogen_bonds_accepted": 1, "angle_from_the_leaving_atom": 100}, {"atoms": "Si2–O8", "group": "O(O)", "length_ang": 2.524, "bond_order": 0.15, "charge": -0.54, "hydrogen_bonds_accepted": 2, "angle_from_the_leaving_atom": 173}, {"atoms": "Si2–O12", "group": "OH", "length_ang": 1.735, "bond_order": 0.62, "charge": -0.96, "hydrogen_bonds_accepted": 0, "angle_from_the_leaving_atom": 98}]}, {"from": "an adduct", "to": "an adduct", "point": "saddle 7", "what": "Between the two ends of its descents, H14 moves from O11 to N1.", "unstable_mode_per_cm": "970i", "that_mode_mostly_changes": ["N1–H14", "O11–H14"], "free_energy_at_25_C_kJ_per_mol": {"ωB97M-V": 30.7, "PBE0-D3(BJ)": 31.0, "r²SCAN-D4": 17.4, "LC-ωPBE-D3(BJ)": 31.0, "ωB97M-V in C-PCM": 32.8}, "energy_without_thermal_terms_by_ωB97M-V_kJ_per_mol": -63.4, "centre": "Si2", "centre's_charge": 1.71, "centre's_neighbours": [{"atoms": "Si2–N5", "group": "N(Si)(Si), which leaves", "length_ang": 1.88, "bond_order": 0.55, "charge": -1.3, "hydrogen_bonds_accepted": 1}, {"atoms": "Si2–N1", "group": "NH₂", "length_ang": 1.863, "bond_order": 0.56, "charge": -0.89, "hydrogen_bonds_accepted": 1, "angle_from_the_leaving_atom": 96}, {"atoms": "Si2–N3", "group": "NH₃", "length_ang": 2.026, "bond_order": 0.4, "charge": -0.75, "hydrogen_bonds_accepted": 0, "angle_from_the_leaving_atom": 173}, {"atoms": "Si2–O4", "group": "OH", "length_ang": 1.755, "bond_order": 0.57, "charge": -0.93, "hydrogen_bonds_accepted": 0, "angle_from_the_leaving_atom": 92}, {"atoms": "Si2–O8", "group": "O(O)", "length_ang": 1.839, "bond_order": 0.51, "charge": -0.59, "hydrogen_bonds_accepted": 0, "angle_from_the_leaving_atom": 92}, {"atoms": "Si2–O12", "group": "OH", "length_ang": 1.772, "bond_order": 0.54, "charge": -0.88, "hydrogen_bonds_accepted": 1, "angle_from_the_leaving_atom": 93}], "other_changing_bonds": [{"atoms": "N1–H14", "length_ang": 1.324, "bond_order": 0.41}, {"atoms": "O11–H14", "length_ang": 1.194, "bond_order": 0.46}]}], "net_reaction": {"about": "That bond's reaction with the neutral reagent, between separate molecules in the continuum with no explicit water, each at 1 mol/L but for water, which is pure. Against eight measured equilibria, ωB97M-V's net reactions are 28 kJ/mol (109%) too favourable for the four in which HF replaces a borate's OH, and 6 (47%) off on average for the rest.", "smiles": "N[Si](N)(O)N([SiH3])[SiH3] + OO >> N[Si](N)(O)OO + [SiH3]N[SiH3]", "free_energy_at_25_C_kJ_per_mol": {"ωB97M-V": -21.4, "PBE0-D3(BJ)": -17.1, "r²SCAN-D4": -26.6, "LC-ωPBE-D3(BJ)": -14.0, "CCSD(T)": -21.6, "ωB97M-V in C-PCM": -23.2}, "energy_without_thermal_terms_by_ωB97M-V_kJ_per_mol": -10.5}, "other_saddles_or_held_points": {"about": "These are the structures' own B3LYP-D4 energies, with no thermal terms, above the reactants' complex. None is on the paths above.", "list": [{"between": ["the products' complex", "an adduct"], "is_a_saddle": true, "energy_kJ_per_mol": 79.8, "changing_bonds_ang": ["Si–N 2.09", "N–H 1.11", "O–H 1.48"]}, {"between": ["the products' complex", "an adduct"], "is_a_saddle": true, "energy_kJ_per_mol": 82.8, "changing_bonds_ang": ["Si–N 2.36", "O–H 1.72"]}]}, "starts_in_the_search": 8911, "series": ["Si–N(SiH₃)₂, with NH₂ or OH on the centre, in which what changes is the number of OH groups on the centre", "Si(NH₂)₂(OH)–N(SiH₃)₂ with each etchant"], "structures_ang": {"the separate cluster": ["N 1.987 1.061 -0.650", "Si 0.442 0.920 0.064", "N -0.591 1.899 -0.873", "O 0.625 1.279 1.675", "N -0.298 -0.651 0.162", "Si -0.706 -1.479 -1.315", "Si -0.677 -1.384 1.695", "H 2.804 0.683 -0.176", "H 2.095 1.005 -1.660", "H -1.601 1.843 -0.770", "H -0.300 2.818 -1.198", "H 1.101 2.090 1.905", "H -0.417 -2.929 -1.187", "H 0.102 -0.922 -2.426", "H -2.144 -1.333 -1.663", "H 0.535 -1.674 2.501", "H -1.361 -2.672 1.405", "H -1.596 -0.552 2.509"], "the reactants' complex": ["N -1.009 -0.116 1.408", "Si -0.368 0.336 -0.164", "N -1.073 -0.819 -1.257", "O 1.227 0.268 -0.223", "N -0.835 1.998 -0.469", "Si 0.438 3.153 -0.725", "Si -2.492 2.501 -0.528", "O 1.268 -1.022 2.613", "O 2.153 0.033 2.156", "O 2.541 -1.704 -1.306", "O 1.864 -3.183 0.949", "O -0.736 -3.437 -0.143", "H -1.386 0.634 1.988", "H -1.663 -0.899 1.429", "H -2.088 -0.792 -1.366", "H -0.655 -0.855 -2.187", "H 1.681 -2.451 1.581", "H 1.253 2.867 -1.932", "H 1.349 3.280 0.439", "H -0.220 4.474 -0.928", "H -2.834 3.437 0.576", "H -2.810 3.192 -1.806", "H -3.358 1.302 -0.409", "H 0.363 -0.715 2.268", "H 2.029 -2.036 -2.058", "H 2.004 -0.925 -0.944", "H 1.865 0.147 1.174", "H 2.183 -2.723 0.137", "H -0.844 -2.536 -0.542", "H 0.155 -3.409 0.270"], "saddle 1": ["N 2.436 -0.345 -1.111", "Si 0.706 0.045 -0.392", "N -0.089 0.069 -1.901", "O 1.050 1.279 0.539", "N 0.420 -1.455 0.442", "Si -0.307 -2.755 -0.455", "Si 0.883 -1.580 2.111", "O -1.363 1.542 1.514", "O -1.729 0.763 0.325", "O -3.237 -1.042 1.409", "O -1.966 2.875 -1.248", "O 0.767 3.607 -0.714", "H 3.116 -0.488 -0.356", "H 2.802 0.425 -1.684", "H -1.027 0.452 -1.966", "H 0.431 0.213 -2.764", "H -1.064 3.242 -1.140", "H 0.513 -3.114 -1.642", "H -0.379 -3.945 0.431", "H -1.678 -2.449 -0.924", "H 0.824 -3.004 2.525", "H 2.273 -1.093 2.308", "H 0.000 -0.803 3.015", "H -0.377 1.581 1.360", "H -2.662 -1.568 1.982", "H -2.622 -0.352 0.975", "H 2.463 -1.188 -1.695", "H -1.935 2.041 -0.683", "H 0.843 4.304 -0.046", "H 0.909 2.747 -0.214"], "intermediate 1": ["N 1.470 -0.291 -0.973", "Si -0.451 0.111 -0.234", "N -0.820 0.694 -1.843", "O 0.260 1.059 0.875", "N -0.717 -1.596 0.131", "Si -1.728 -1.908 1.514", "Si -0.192 -2.931 -0.831", "O -2.162 1.661 1.205", "O -2.137 0.460 0.378", "O 1.882 2.985 0.259", "O 0.269 3.333 -2.021", "O 1.880 -0.171 2.547", "H 1.582 -0.853 -1.822", "H 2.043 -0.723 -0.244", "H -1.812 0.780 -2.059", "H -0.338 0.290 -2.644", "H 0.874 3.336 -1.246", "H -1.353 -3.274 1.995", "H -1.472 -0.989 2.647", "H -3.186 -1.981 1.238", "H 1.148 -3.447 -0.437", "H -1.156 -4.054 -0.710", "H -0.106 -2.538 -2.261", "H -1.170 1.724 1.367", "H 1.773 3.663 0.941", "H 1.253 2.233 0.525", "H 1.905 0.614 -1.172", "H -0.152 2.436 -1.971", "H 1.377 -0.906 2.924", "H 1.237 0.283 1.918"], "saddle 2": ["N -1.282 0.315 1.642", "Si -0.172 0.731 0.383", "N 0.077 2.515 1.262", "O -0.606 1.335 -1.039", "N -0.103 -1.152 -0.275", "Si -1.036 -1.303 -1.762", "Si -0.142 -2.489 0.869", "O 1.536 0.627 0.637", "O 2.191 -0.318 -0.271", "O 3.760 -1.719 1.373", "O -3.011 2.264 -1.369", "O 1.723 1.468 -2.384", "H -1.666 1.021 2.265", "H -1.950 -0.441 1.525", "H 0.454 2.481 2.214", "H 0.722 3.083 0.707", "H -2.079 1.888 -1.230", "H -1.196 -2.771 -1.994", "H -0.327 -0.762 -2.939", "H -2.407 -0.764 -1.637", "H 0.403 -3.713 0.230", "H 0.690 -2.157 2.046", "H -1.534 -2.770 1.297", "H -0.806 3.033 1.306", "H 3.162 -1.199 0.762", "H 3.171 -2.045 2.069", "H 1.065 -0.971 -0.476", "H -3.579 1.484 -1.439", "H 2.140 0.816 -1.779", "H 0.806 1.511 -1.991"], "intermediate 2": ["N -1.259 0.287 1.627", "Si -0.145 0.751 0.390", "N 0.041 2.530 1.251", "O -0.581 1.302 -1.048", "N -0.081 -1.193 -0.301", "Si -1.099 -1.304 -1.750", "Si -0.108 -2.533 0.857", "O 1.538 0.631 0.680", "O 2.285 -0.231 -0.247", "O 3.753 -1.651 1.400", "O -2.956 2.313 -1.378", "O 1.780 1.403 -2.369", "H -1.657 0.978 2.258", "H -1.920 -0.473 1.492", "H 0.407 2.507 2.208", "H 0.683 3.109 0.703", "H -2.037 1.906 -1.240", "H -1.297 -2.766 -1.987", "H -0.432 -0.760 -2.946", "H -2.445 -0.744 -1.516", "H 0.439 -3.754 0.217", "H 0.718 -2.187 2.032", "H -1.511 -2.790 1.257", "H -0.852 3.030 1.283", "H 3.175 -1.110 0.771", "H 3.136 -2.010 2.053", "H 0.958 -1.054 -0.555", "H -3.552 1.552 -1.430", "H 2.167 0.790 -1.693", "H 0.851 1.469 -2.019"], "saddle 3": ["N 0.314 1.804 -1.091", "Si -0.520 0.730 -0.040", "N -2.146 1.779 -0.109", "O -0.299 0.666 1.529", "N 1.337 -0.705 -0.283", "Si 2.074 -0.822 -1.865", "Si 2.312 -0.520 1.161", "O -1.370 -0.545 -0.757", "O -0.999 -1.910 -0.359", "O -1.074 -3.172 -2.653", "O -1.540 -1.614 2.273", "O -0.862 2.746 3.017", "H -0.070 2.728 -1.280", "H 1.328 1.836 -1.121", "H -2.872 1.334 0.461", "H -2.539 1.888 -1.051", "H -1.096 -0.728 2.196", "H 2.891 -2.056 -2.001", "H 2.970 0.345 -2.061", "H 1.023 -0.838 -2.907", "H 1.722 -1.240 2.308", "H 2.571 0.903 1.474", "H 3.648 -1.131 0.892", "H -2.013 2.722 0.271", "H -1.036 -2.673 -1.774", "H -0.557 -2.631 -3.267", "H 0.591 -1.453 -0.194", "H -1.435 -1.916 1.333", "H -1.699 2.531 3.453", "H -0.655 1.941 2.445"], "the products' complex": ["N -2.088 1.899 2.596", "Si -0.603 1.025 1.560", "N -1.292 -0.498 1.991", "O -1.169 1.915 0.250", "N 0.070 -1.277 -1.622", "Si -1.624 -1.490 -1.867", "Si 1.389 -2.129 -2.336", "O 0.707 0.184 0.733", "O 1.824 1.090 0.421", "O 3.756 -0.643 0.324", "O 0.764 1.744 -1.844", "O 0.434 1.890 2.569", "H -2.076 1.647 3.588", "H -3.019 1.665 2.239", "H -0.902 -1.359 1.618", "H -2.265 -0.617 2.255", "H -0.599 1.858 -0.546", "H -1.830 -2.117 -3.196", "H -2.265 -2.362 -0.844", "H -2.330 -0.184 -1.829", "H 2.451 -1.196 -2.793", "H 2.028 -3.089 -1.395", "H 0.879 -2.887 -3.505", "H 0.310 -0.759 -0.749", "H 3.339 -1.495 0.514", "H -2.004 2.918 2.548", "H 1.289 1.525 -0.996", "H 0.514 0.868 -2.184", "H 2.996 0.035 0.360", "H 1.315 1.838 2.142"], "saddle 4": ["N -1.436 0.067 1.764", "Si -0.170 0.409 0.652", "N 0.081 2.201 1.345", "O -0.406 0.749 -0.879", "N -0.254 -1.872 0.079", "Si -1.153 -1.995 -1.418", "Si -0.464 -3.022 1.378", "O 1.402 0.039 1.142", "O 2.154 -0.874 0.267", "O 3.609 0.730 -1.123", "O 1.465 2.330 -1.951", "O -2.541 2.129 -1.527", "H -2.105 -0.677 1.591", "H -1.882 0.826 2.273", "H 0.360 2.239 2.331", "H 0.819 2.674 0.812", "H 2.286 1.851 -1.697", "H -0.328 -1.594 -2.577", "H -2.427 -1.245 -1.366", "H -1.527 -3.428 -1.613", "H 0.347 -2.611 2.545", "H -1.900 -3.076 1.749", "H -0.048 -4.392 0.974", "H -0.762 2.777 1.250", "H 3.044 0.090 -0.554", "H 4.229 1.144 -0.505", "H 0.788 -1.708 -0.072", "H 0.744 1.751 -1.572", "H -2.204 2.889 -2.022", "H -1.719 1.601 -1.275"], "saddle 5": ["N -0.169 0.761 2.853", "Si 0.040 0.286 1.006", "N 1.023 1.634 0.620", "O 0.500 -1.213 1.161", "N -1.590 0.586 0.474", "Si -1.971 2.181 -0.108", "Si -2.818 -0.641 0.427", "O 0.631 -2.956 -0.646", "O -0.260 -2.420 -1.663", "O 3.038 0.133 -2.027", "O 3.172 -2.641 -1.687", "O 0.525 -0.060 -1.618", "H -0.817 0.116 3.317", "H 0.714 0.703 3.373", "H 1.587 2.087 1.336", "H 1.480 1.653 -0.286", "H 0.566 -2.245 0.114", "H -3.423 2.180 -0.437", "H -1.235 2.545 -1.343", "H -1.733 3.228 0.916", "H -2.360 -1.851 1.146", "H -3.182 -1.017 -0.964", "H -4.061 -0.150 1.080", "H 0.038 -1.395 -1.701", "H 3.398 0.579 -1.246", "H -0.540 1.706 2.999", "H 2.271 -2.790 -1.312", "H 3.209 -1.665 -1.816", "H 2.016 0.109 -1.876", "H -0.050 0.555 -2.092"], "saddle 6": ["N -1.199 -1.254 -0.113", "Si 0.147 0.229 -0.204", "N -0.943 1.144 0.836", "O 1.222 -1.078 -0.639", "N -0.406 0.719 -1.842", "Si -1.599 1.961 -1.908", "Si 0.237 -0.070 -3.228", "O 0.782 -0.710 2.051", "O 1.658 -1.869 1.871", "O 2.329 1.229 2.734", "O -1.382 -1.826 2.903", "O 1.457 1.357 -0.049", "H -1.278 -1.671 0.824", "H -2.131 -0.916 -0.367", "H -0.536 1.903 1.377", "H -1.656 0.681 1.392", "H 2.106 -0.719 -0.803", "H -1.196 3.237 -1.262", "H -2.927 1.566 -1.365", "H -1.836 2.288 -3.346", "H -0.109 -1.517 -3.296", "H -0.315 0.556 -4.460", "H 1.720 0.026 -3.326", "H 1.666 -1.891 0.885", "H 3.225 0.875 2.824", "H -0.969 -2.005 -0.766", "H -0.505 -1.379 2.634", "H -1.128 -2.691 3.255", "H 1.737 0.421 2.535", "H 1.830 1.405 0.850"], "saddle 7": ["N -1.016 1.055 -0.209", "Si 0.499 -0.026 -0.274", "N 0.477 0.026 -2.300", "O 1.492 1.421 -0.308", "N 0.701 -0.209 1.586", "Si -0.134 -1.510 2.357", "Si 1.199 1.195 2.465", "O 1.926 -1.134 -0.616", "O 2.944 -1.112 0.422", "O -2.751 -1.262 -2.068", "O -2.161 1.397 -2.423", "O -0.585 -1.424 -0.381", "H -1.719 0.636 0.403", "H -1.640 1.285 -1.355", "H 0.423 -0.908 -2.713", "H -0.322 0.558 -2.663", "H 2.433 1.220 -0.394", "H -1.620 -1.428 2.299", "H 0.278 -2.845 1.852", "H 0.208 -1.505 3.809", "H 0.407 2.418 2.170", "H 1.010 0.936 3.922", "H 2.638 1.527 2.296", "H 2.376 -0.906 1.209", "H 1.324 0.467 -2.661", "H -0.797 1.962 0.203", "H -2.826 2.095 -2.339", "H -2.680 -0.300 -2.288", "H -1.991 -1.391 -1.448", "H -0.096 -2.239 -0.553"]}, "run_times": ["search by a learned potential (OrbMol-v2) plus a model of solvation (30 atoms): 679 s on 32 vCPUs (Intel Xeon).", "convergence of saddles, with the descents to their ends, by B3LYP-D4 in C-PCM water, in PySCF, 9 runs (30 atoms): 477 to 1,615 s each on 16 vCPUs (AMD EPYC, Intel Xeon).", "relaxation of the lowest candidates by B3LYP-D4 in C-PCM water, in PySCF, 4 runs (30 atoms): 379 to 736 s each on 16 vCPUs (AMD EPYC, Intel Xeon).", "vibrations by B3LYP-D4 in C-PCM water, in PySCF, 11 runs (30 atoms): 584 to 920 s each on 32 vCPUs (AMD EPYC, Intel Xeon).", "def2-TZVPD single points in PySCF, in four functionals in SMD water, and in ωB97M-V also in C-PCM and a vacuum, 13 runs (30 atoms): 548 to 823 s each on 8 vCPUs (AMD EPYC, Intel Xeon).", "search by a learned potential (OrbMol-v2) plus a model of solvation, 4 runs (12 to 18 atoms): 49 to 329 s each on 16 vCPUs (AMD EPYC).", "relaxation of the lowest candidates by B3LYP-D4 in C-PCM water, in PySCF (18 atoms): 172 s on 8 vCPUs (AMD EPYC).", "vibrations by B3LYP-D4 in C-PCM water, in PySCF (18 atoms): 368 s on 16 vCPUs (AMD EPYC).", "relaxation of the lowest candidates by B3LYP-D4 in C-PCM water, in PySCF, 5 runs (4 to 12 atoms): 19 to 139 s each on 4 vCPUs (AMD EPYC).", "vibrations by B3LYP-D4 in C-PCM water, in PySCF, 5 runs (4 to 12 atoms): 13 to 200 s each on 4 vCPUs (AMD EPYC).", "search by a learned potential (OrbMol-v2) plus a model of solvation, with no result as it stopped with an error: 42 s on 16 vCPUs (Intel Xeon).", "def2-TZVPD single points in PySCF, in four functionals in SMD water, and in ωB97M-V also in C-PCM and a vacuum, 6 runs (4 to 18 atoms): 22 to 301 s each on 4 vCPUs (AMD EPYC, Intel Xeon).", "search by a learned potential (OrbMol-v2) plus a model of solvation, 2 runs (4 to 10 atoms): 60 to 133 s each on 4 vCPUs (AMD EPYC)."]}